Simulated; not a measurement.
{"formula": "Na4SnGe2S6", "space_group": "C2", "property": "spin–orbit splittings at the band edges", "method": {"name": "r²SCAN with spin–orbit coupling", "program": "dft", "known_error": "In our tests on 11 semiconductors with no atom heavier than tellurium, r²SCAN's split-off energies were typically 5% under the measured ones (in Carrier and Wei, arXiv:cond-mat/0403409), while its gaps are usually too narrow, and its spin splittings have had only one test against measurement (Sakano et al., arXiv:1205.3005)."}, "notes": ["The bands, and so the gap, were made self-consistent with spin–orbit coupling, with no atom moved.", "Coordinates of k are in the reciprocal axes of the conventional cell.", "The remaining notes are on the crystal's structure and ground state.", "The gap in r²SCAN is typically 20 to 30% too narrow, by our tests."], "structure": {"cell": {"a": 6.89, "b": 11.91, "c": 7.661, "beta": 106.12}, "sites": [["Na", "2a", 0, 0, 0], ["Na", "2a", 0, 0.3314, 0], ["Na", "2b", 0, 0.1515, 0.5], ["Na", "2b", 0, 0.494, 0.5], ["Sn", "2a", 0, 0.6525, 0], ["Ge", "4c", 0.0619, 0.822, 0.6624], ["S", "4c", 0.2102, 0.8136, 0.2305], ["S", "4c", 0.2373, 0.9775, 0.7451], ["S", "4c", 0.2499, 0.6696, 0.755]], "relaxed_in": "r²SCAN", "starting_structure": "a calculated one from the Materials Project"}, "values": {"r²SCAN_gap_without_the_coupling_eV": 2.17, "r²SCAN_gap_with_the_coupling_eV": 2.14, "valence_top_at": "near k = (0.33, 0, −0.17)", "conduction_bottom_at": "near k = (0.33, 1, −0.23)", "valence_spin_splitting_meV": 8, "conduction_spin_splitting_meV": 34}, "measured": ["Measured on Na8Sn2(Ge2S6)2 (monoclinic): band gap 2.06 eV."], "ground_state": {"method": "r²SCAN", "program": "dft", "energy_above_hull_meV_per_atom": 8, "magnetic_order": "none"}, "notes_on_the_results": {"notes": ["Without the coupling, neither edge is a threefold level that lies clear of the other bands, so no split-off energy is given.", "Spins at the valence edge: the band's two branches lie 7.6 meV apart. The edge is a valley away from the k-points at which time reversal makes them meet, so it has no linear coefficient.", "Spins at the conduction edge: the band's two branches lie 34 meV apart, with their spins along [2 0 −1]. The edge is a valley away from the k-points at which time reversal makes them meet, so it has no linear coefficient. Of such points the band comes nearest to the edge at the zone-boundary point k = (0, 1, 0), 79 meV higher, near which its branches part by 2αk, with α of 0.15 eV Å roughly along [3 0 1], 0.10 along [0 1 0], and next to nothing at right angles to both."]}, "run_times": {"this_property": ["r²SCAN+SOC single point with band energies (13 atoms, 30 k-points, with a search for the band edges over many further k-points): 29 s on 16 vCPUs (AMD EPYC)."]}}